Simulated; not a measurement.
{"material": "amorphous Si₇₈B₂₂ oxynitride with 58% N", "family": "silicate glasses and oxynitrides", "design": {"base": "Si", "second": "B", "second_percent": 22, "third": null, "third_percent": 0, "fourth": null, "fourth_percent": 0, "nitrogen": 58}, "nominal_atomic_percent": {"B": 8.92, "N": 34.47, "O": 24.96, "Si": 31.64}, "method": "The learned potential PET-MAD-S 1.6 cooled 6 melts of about 102 atoms (starting temperature 3800 to 4400 K) at 100 to 120 K/ps, with its pressure corrected to DFT's, to 45% of their starting temperature, and then to 300 K in a few ps. r²SCAN+rVV10 then relaxed each glass's atoms and volume at 0 K. Springs kept the hot anions from pairing. So fast a quench leaves more disorder than a real glass has, and the composition may really crystallise or unmix. VASP then calculated the cells in r²SCAN+rVV10 at one k-point, without spin. A cell counts as relaxed if no force is over 0.15 eV/Å. A learned potential proposes how the ions follow a strain or a field, and directions in which it slides are pinned. That can leave one cell's modulus a fifth too high. The moduli are Voigt's averages, an upper bound. Neighbours are counted within 1.32 times the cation's usual distance to its three nearest anions, and their means are over the cations. The mean bond length averages each kind of bond's median. The formation energy is from the elements' crystals and molecules, whose runs had their own cutoff and k-meshes, with no correction. The electrons' responses are plain r²SCAN's. The spectrum is of independent electrons on a finer mesh, with the empty bands raised by HSE06's shift. Tauc's line is fitted where α is 30,000 to 200,000 per cm, and no gap is given where it ends well below the cells' lowest transitions. The index is at 633 nm, from ε∞ in a finite field, with that spectrum's dispersion.", "check_against_measurements": {"summary": "Against measurements on dense films and bulk glasses of oxides and oxynitrides, this method's mean error, and its root-mean-square error in a change, were: density 1% low and 5% (45 cases); Young's modulus 18% low and 21% (29 cases); index 1% high and 3% (34 cases); dielectric constant κ 3% low and 37% (76 cases); Tauc gap 13% low and 23% (31 cases, and 1 with no value). Over amorphous materials of all sorts, they were 1% high and 2% for 50 bond lengths, and 1% high and 13% for 53 coordination numbers. No formation energy or thermal conductivity was compared.", "properties": {"density": {"bar": "met", "least_change_taken_as_resolved": "12%"}, "Young's modulus": {"bar": "missed, with an error in a change of 21% (23% among films), against a bar of 11% and 64% for predicting no change", "least_change_taken_as_resolved": "26%"}, "refractive index": {"bar": "missed, with an error in a change of 4.1% among films, against a bar of 3.5% and 19% for predicting no change", "least_change_taken_as_resolved": "7%"}, "dielectric constant κ": {"bar": "missed, with an error in a change of 37% (45% among films), against a bar of 15% and 90% for predicting no change", "least_change_taken_as_resolved": "57%"}, "Tauc gap": {"bar": "missed, with an error in a change of 23%, against a bar of 9% and 39% for predicting no change", "least_change_taken_as_resolved": "26%"}, "mean bond length": {"bar": "missed, with an error in a change of 2.7% among films, against a bar of 2% and 22% for predicting no change", "least_change_taken_as_resolved": "4%"}, "mean coordination number": {"bar": "missed, with an error in a change of 13% (15% among films), against a bar of 10% and 69% for predicting no change", "least_change_taken_as_resolved": "17%"}}}, "caution": "Some of these results are doubtful; see the notes after them.", "density_g_per_cm3": {"mean": 2.61, "standard_error": 0.03, "cells": 5}, "youngs_modulus_gpa": {"mean": 147.541, "standard_error": 7.805, "cells": 5}, "refractive_index": {"mean": 1.777, "standard_error": 0.009, "cells": 3}, "static_dielectric_constant": {"mean": 5.797, "standard_error": 0.15, "cells": 3}, "tauc_gap_ev": {"mean": 4.582, "standard_error": 0.234, "cells": 3}, "mean_coordination": {"mean": 3.733, "standard_error": 0.018, "cells": 5}, "mean_bond_length_angstrom": {"mean": 1.654, "standard_error": 0.001, "cells": 5}, "formation_energy_ev_per_atom": {"mean": -1.693, "standard_error": 0.013, "cells": 5}, "reuss_lower_bound_on_youngs_modulus_gpa": 140.579, "neighbours": {"B": {"N": {"number": 2.244, "median_distance_angstrom": 1.449}, "O": {"number": 0.556, "median_distance_angstrom": 1.377}}, "N": {"B": {"number": 0.577, "median_distance_angstrom": 1.449}, "Si": {"number": 2.343, "median_distance_angstrom": 1.733}}, "O": {"B": {"number": 0.197, "median_distance_angstrom": 1.377}, "Si": {"number": 1.835, "median_distance_angstrom": 1.634}}, "Si": {"N": {"number": 2.547, "median_distance_angstrom": 1.733}, "O": {"number": 1.447, "median_distance_angstrom": 1.634}}}, "spectrum": {"note": "Near and below the gap it includes the defect states that so fast a quench leaves.", "photon_energy_ev": [3.6, 4.1, 4.6, 5.1, 5.6, 6.1, 6.6, 7.1, 7.6], "epsilon_2": [0.009, 0.009, 0.068, 0.14, 0.286, 0.555, 0.746, 1.166, 1.596]}, "notes_on_the_results": {"known_limit": "Over the 5 cells of amorphous Si₇₈B₂₂ oxynitride with 58% N, 10 of the 45 B atoms have only two neighbours. The learned potential's fast quench often leaves such atoms, so boron's coordination here, and the properties that depend on it, needn't be a real glass's.", "remarks": ["Cell 2 gave no relaxation. The relaxation stalled.", "HSE06's highest filled and lowest empty levels at Γ, which may be a defect's, lie 3.55, 3.41, 4.48 eV apart in the cells. It puts the six levels on each side of the gap 0.94 eV further apart, on average, than r²SCAN does.", "Tauc's line is fitted to the cells' mean r²SCAN spectrum of independent electrons, raised by that much, where α is 30,000 to 200,000 cm⁻¹. α first reaches 10,000 cm⁻¹ at 4.75 eV and 100,000 cm⁻¹ at 6.55 eV.", "The cells' own indices are 1.792, 1.760, 1.781, and those cells' mean density is 2.570 g/cm³."]}, "run_times": ["melt and quench on the learned potential PET-MAD-S 1.6 (with VASP's single points, to correct its pressure), 6 runs (101 to 104 atoms): 7,670 to 7,921 s each on 4 vCPUs (AMD EPYC).", "r²SCAN+rVV10 relaxation in VASP, 6 runs (101 to 104 atoms): 178 to 5,125 s each on 16 vCPUs (AMD EPYC, Intel Xeon).", "r²SCAN response to a field in VASP, 3 runs (101 atoms): 1,124 to 1,240 s each on 16 vCPUs (AMD EPYC).", "r²SCAN+rVV10 force constants in VASP, 3 runs (101 atoms): 492 to 646 s each on 16 vCPUs (AMD EPYC).", "r²SCAN+rVV10 elastic constants in VASP, 5 runs (101 to 104 atoms): 832 to 1,029 s each on 16 vCPUs (AMD EPYC).", "HSE06 levels in VASP, 3 runs (101 atoms): 112 to 142 s each on 16 vCPUs (AMD EPYC, Intel Xeon).", "r²SCAN optical spectrum in VASP, 3 runs (101 atoms): 371 to 640 s each on 16 vCPUs (AMD EPYC, Intel Xeon)."]}